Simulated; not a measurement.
{"formula": "FeCoAlSi", "space_group": "F-43m", "property": "Bader charges", "method": {"name": "r²SCAN, with Bader's analysis of the density", "program": "our DFT code", "known_error": "In our tests on over 100 crystals, our DFT code's and VASP's mean charges of an element differed by 0.01 e in the median, and by about 0.3 e at most, in perchlorates, where our DFT code's match a calculation with all the electrons."}, "notes": ["A Bader charge is not an oxidation state: in a salt it's usually smaller, and in an alloy it also counts how the atoms share the space.", "Our own script averages the atoms' charges, and gives any maximum of the density on a bond between two like atoms of a non-metal or metalloid to those atoms.", "Electrons between the atoms, as in an electride, count as an atom's unless the density has a maximum there.", "The remaining notes are on the crystal's structure and ground state.", "r²SCAN puts the magnetic metals Cr, Fe and Co too low in energy beside many of their compounds, so one that has been made can seem unstable, most of all where that element is among its competing phases.", "r²SCAN can give a metal moments that are too large, or that the real one lacks, and can choose the wrong order."], "caution": "The crystal's structure or ground state is in some doubt; see the notes after the results.", "structure": {"cell": {"a": 5.549}, "sites": [["Fe", "4a", 0, 0, 0], ["Co", "4b", 0.5, 0.5, 0.5], ["Al", "4c", 0.25, 0.25, 0.25], ["Si", "4d", 0.75, 0.75, 0.75]], "relaxed_in": "r²SCAN", "starting_structure": "a calculated one from the Alexandria database"}, "values": {"mean_charges_e": {"Fe": -1.05, "Co": -1.22, "Al": 2.23, "Si": 0.04}, "mean_basin_volumes_Å3": {"Fe": 13.4, "Co": 13.6, "Al": 4.0, "Si": 11.7}}, "ground_state": {"method": "r²SCAN", "program": "our DFT code", "energy_above_hull_meV_per_atom": 20, "magnetic_order": "antiferromagnetic"}, "notes_on_the_results": {"notes": ["The remaining notes are on the crystal's structure and ground state.", "In its magnetic order, a distortion strains the crystal by up to 0.7%, which is averaged out in the structure that is given."]}, "run_times": {"this_property": ["Our DFT code, r²SCAN single point with Bader charges (8 atoms, 972 k-points, spin-polarised): 1.8 min on 4 vCPUs (AMD EPYC)."]}}